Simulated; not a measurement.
{"material": "Ga0.75Sc0.25N with In on 12.5% of the cation sites, stress-free", "series": ["Wurtzites with 6 In on cation sites, in a cell of 48 formula units, stress-free: the host changes", "Ga0.75Sc0.25N with 6 X on cation sites, in a cell of 48 formula units, stress-free: the element X changes", "Ga0.75Sc0.25N with n In on cation sites, in a cell of 48 formula units, stress-free: the number n changes"], "method": "Plane-wave PAW DFT in our DFT code, with static nuclei, in a neutral periodic cell of 48 formula units, Ga30Sc12In6N48. Structures were searched with the learned potential PET-MAD, which also proposed the steps, and relaxed on r²SCAN+rVV10's forces at the k-point (¼, ¼, ¼). Values in r²SCAN, PBEsol and LDA are each relaxed again in that functional, on its own lattice, and HSE06's are single points on the r²SCAN+rVV10 structures. Energies, gaps and charges are taken on four k-points that include Γ, after a search for lower electronic states, which also tries spin in the main method, and in the others if the gap is narrow. A gap is between the last filled and the first empty level there, a defect's included. The smooth cutoff is centred at 570 eV, or 510 eV in HSE06. The cell's size and c/a are free, and it keeps its hexagonal or cubic shape. The cations are in one fixed quasi-random arrangement. Coordinations are Hoppe's effective ones, with their weighted bond lengths. The layered structure is the wurtzite's own cell, relaxed with each column's mean buckling held at zero, so it needn't be a minimum. Rock salt and zinc blende have a quasi-random arrangement of their own. Two cells' levels are lined up by the mean electrostatic potential at their N atoms. There is no vibrational, surface or interface energy.", "known_errors": ["The checks against measurements give mean differences, for r²SCAN+rVV10 unless another method is named. Our marks were set beforehand. A value's is in brackets, and changes between compositions or stresses have to be within 50% of their size, with 80% going the right way.", "The lattice constant a, against AlScN and GaScN films: 0.8% off on 13 values (mark 1%); the changes are 31% off; 9 of 9 go the right way. This met our marks.", "The ratio c/a, against AlScN, AlBN, GaScN and ZnMgO films: 0.9% off on 20 values (mark 1.5%); the changes are 33% off; 12 of 12 go the right way. This met our marks.", "The HSE06 gap, against AlScN, AlBN, AlYN and ZnMgO films: 12% off on 13 values (mark 10%); the changes are 39% off; 7 of 8 go the right way. This missed our marks.", "The dopant's share past which rock salt is lower than wurtzite, against where it first appears in films: 33% off on 4 values (mark 25%). This missed our marks. It's 49% against 35 to 40% in AlScN, 37% against 58% in ZnMgO, and 19% against 30% in AlCrN.", "Other dopants weren't checked, nor the effects of vacancies or strain.", "VASP's r²SCAN+rVV10 differs by 1% on 7 energies (of 339 meV per formula unit on average).", "In undoped crystals, on 33 energies (of 350 meV per formula unit on average), the differences from the RPA are 3% for r²SCAN+rVV10, 5% for r²SCAN, 9% for PBEsol, 6% for LDA and 4% for HSE06.", "A doped cell's stress-free phases are searched twice, the second time harder. So a lower form may remain.", "Another quasi-random arrangement of the dopants changed 36 energies between phases by 5% on average, and 27 meV per formula unit at most."], "energy_over_the_wurtzite_phase_meV_per_formula_unit": {"layered hexagonal (held flat)": {"r²SCAN+rVV10": 247.5, "r²SCAN": 258.2, "PBEsol": 231.4, "LDA": 234.8, "HSE06": 258.8, "methods_agree_on_the_sign": "yes"}, "rock salt": {"r²SCAN+rVV10": 437.4, "r²SCAN": 494.4, "PBEsol": 421.8, "LDA": 418.1, "HSE06": 509.8, "methods_agree_on_the_sign": "yes"}, "zinc blende": {"r²SCAN+rVV10": 50.5, "r²SCAN": 50.3, "PBEsol": 44.6, "LDA": 44.7, "HSE06": 55.0, "methods_agree_on_the_sign": "yes"}}, "lowest_of_these": {"r²SCAN+rVV10": "wurtzite", "r²SCAN": "wurtzite", "PBEsol": "wurtzite", "LDA": "wurtzite", "HSE06": "wurtzite"}, "changes": {"from": "GaN with Sc on 25% of the cation sites, stress-free", "the layered hexagonal (held flat) phase's energy over the wurtzite phase's, in meV per formula unit": {"r²SCAN+rVV10": -20.7, "r²SCAN": -20.6, "PBEsol": -16.9, "LDA": -17.3, "HSE06": -17.3, "methods_agree_on_the_sign": "yes"}, "the rock salt phase's energy over the wurtzite phase's, in meV per formula unit": {"r²SCAN+rVV10": -35.0, "r²SCAN": -34.4, "PBEsol": -25.0, "LDA": -25.5, "HSE06": -27.0, "methods_agree_on_the_sign": "yes"}, "the zinc blende phase's energy over the wurtzite phase's, in meV per formula unit": {"r²SCAN+rVV10": -1.4, "r²SCAN": -1.3, "PBEsol": -2.2, "LDA": -2.4, "HSE06": -1.6, "methods_agree_on_the_sign": "too close to tell"}, "the wurtzite phase's gap, in eV": {"r²SCAN+rVV10": -0.42, "r²SCAN": -0.41, "PBEsol": -0.38, "LDA": -0.4, "HSE06": -0.45, "methods_agree_on_the_sign": "yes"}, "the wurtzite phase's last filled and first empty levels, in eV": {"HSE06": [0.06, -0.38]}}, "phases": {"wurtzite": {"search": "PET-MAD relaxed 51 starts, of which 51 kept this phase, and r²SCAN+rVV10 refined 2.", "r²SCAN+rVV10": {"a_A": 3.31, "c_A": 5.261, "c_over_a": 1.59, "mean_u": 0.3835, "least_and_most_buckling_of_a_column_A": [0.49, 0.7], "volume_per_cation_site_A3": 24.96, "by_element": {"Ga": {"coordination": 4.0, "bond_A": 1.96, "bader_charge_e": 1.65}, "In": {"coordination": 4.0, "bond_A": 2.13, "bader_charge_e": 1.55}, "Sc": {"coordination": 4.0, "bond_A": 2.083, "bader_charge_e": 1.9}, "N": {"coordination": 3.9, "bond_A": 1.999, "bader_charge_e": -1.7}}}, "r²SCAN": {"a_A": 3.316, "c_A": 5.276}, "PBEsol": {"a_A": 3.31, "c_A": 5.266}, "LDA": {"a_A": 3.28, "c_A": 5.218}, "gap_eV": {"r²SCAN+rVV10": 2.41, "r²SCAN": 2.42, "PBEsol": 2.0, "LDA": 2.19, "HSE06": 3.21}}, "layered hexagonal (held flat)": {"r²SCAN+rVV10": {"a_A": 3.463, "c_A": 4.626, "c_over_a": 1.336, "mean_u": 0.5, "least_and_most_buckling_of_a_column_A": [0.0, 0.0], "volume_per_cation_site_A3": 24.02, "by_element": {"Ga": {"coordination": 3.8, "bond_A": 1.984, "bader_charge_e": 1.67}, "In": {"coordination": 4.6, "bond_A": 2.177, "bader_charge_e": 1.62}, "Sc": {"coordination": 4.6, "bond_A": 2.128, "bader_charge_e": 1.9}, "N": {"coordination": 4.0, "bond_A": 2.037, "bader_charge_e": -1.72}}}, "r²SCAN": {"a_A": 3.466, "c_A": 4.655}, "PBEsol": {"a_A": 3.465, "c_A": 4.625}, "LDA": {"a_A": 3.435, "c_A": 4.577}, "gap_eV": {"r²SCAN+rVV10": 1.75, "r²SCAN": 1.74, "PBEsol": 1.33, "LDA": 1.54, "HSE06": 2.51}, "last_filled_and_first_empty_levels'_shifts_from_the_wurtzite_phase_eV": {"HSE06": [0.71, 0.01]}}, "rock salt": {"search": "PET-MAD relaxed 51 starts, of which 51 kept this phase, and r²SCAN+rVV10 refined 3.", "r²SCAN+rVV10": {"a_A": 4.35, "volume_per_cation_site_A3": 20.58, "by_element": {"Ga": {"coordination": 5.8, "bond_A": 2.137, "bader_charge_e": 1.7}, "Sc": {"coordination": 5.9, "bond_A": 2.208, "bader_charge_e": 1.93}, "In": {"coordination": 5.9, "bond_A": 2.24, "bader_charge_e": 1.69}, "N": {"coordination": 5.8, "bond_A": 2.164, "bader_charge_e": -1.75}}}, "r²SCAN": {"a_A": 4.36}, "PBEsol": {"a_A": 4.352}, "LDA": {"a_A": 4.313}, "gap_eV": {"r²SCAN+rVV10": 1.79, "r²SCAN": 1.77, "PBEsol": 1.27, "LDA": 1.33, "HSE06": 2.51}, "last_filled_and_first_empty_levels'_shifts_from_the_wurtzite_phase_eV": {"HSE06": [0.54, -0.16]}}, "zinc blende": {"search": "PET-MAD relaxed 51 starts, of which 51 kept this phase, and r²SCAN+rVV10 refined 2.", "r²SCAN+rVV10": {"a_A": 4.643, "volume_per_cation_site_A3": 25.02, "by_element": {"Ga": {"coordination": 4.0, "bond_A": 1.964, "bader_charge_e": 1.63}, "Sc": {"coordination": 4.0, "bond_A": 2.074, "bader_charge_e": 1.88}, "In": {"coordination": 4.0, "bond_A": 2.134, "bader_charge_e": 1.51}, "N": {"coordination": 3.9, "bond_A": 2.002, "bader_charge_e": -1.68}}}, "r²SCAN": {"a_A": 4.653}, "PBEsol": {"a_A": 4.644}, "LDA": {"a_A": 4.602}, "gap_eV": {"r²SCAN+rVV10": 2.35, "r²SCAN": 2.36, "PBEsol": 1.95, "LDA": 2.13, "HSE06": 3.15}, "last_filled_and_first_empty_levels'_shifts_from_the_wurtzite_phase_eV": {"HSE06": [-0.14, -0.2]}}}, "r²SCAN+rVV10_structure_of_the_wurtzite_phase": {"cell_A": [[9.929, 0.0, 0.0], [0.0, 11.465, 0.0], [0.0, 0.0, 10.523]], "fractional_positions": {"Ga": "0.0009 0.0019 0.0001; 0.1639 0.2482 0.0066; 0.9975 0.1618 0.2486; 0.1658 0.4117 0.2481; 0.9930 0.0008 0.5003; 0.9957 0.1599 0.7548; 0.0010 0.4956 0.0046; 0.1600 0.9214 0.2549; 0.9986 0.5011 0.5011; 0.1617 0.7540 0.5082; 0.9935 0.6691 0.7530; 0.1608 0.9193 0.7473; 0.3362 0.1690 0.2560; 0.5015 0.4094 0.2590; 0.5095 0.2468 0.5017; 0.3332 0.4986 0.0118; 0.4990 0.7539 0.9974; 0.5059 0.9211 0.2537; 0.5045 0.7529 0.5026; 0.5026 0.9158 0.7468; 0.8374 0.2431 0.0032; 0.6667 0.1632 0.2549; 0.6704 0.0018 0.5018; 0.8316 0.2447 0.5006; 0.6724 0.1613 0.7482; 0.8348 0.7544 0.9971; 0.8334 0.9254 0.2484; 0.6685 0.4997 0.5025; 0.6699 0.6757 0.7527; 0.8372 0.9181 0.7520", "In": "0.1608 0.2483 0.4971; 0.1670 0.4173 0.7570; 0.0027 0.6703 0.2471; 0.8350 0.4128 0.7472; 0.6662 0.5021 0.9981; 0.8301 0.7526 0.5019", "Sc": "0.1600 0.7511 0.9875; 0.3281 0.9981 0.0079; 0.5007 0.2510 0.0011; 0.3350 0.9924 0.4859; 0.3332 0.1588 0.7466; 0.5017 0.4168 0.7406; 0.3334 0.6758 0.2447; 0.3335 0.5043 0.4844; 0.3375 0.6710 0.7445; 0.6706 0.9976 0.9941; 0.8335 0.4087 0.2521; 0.6639 0.6713 0.2447", "N": "0.0006 0.0017 0.1873; 0.1657 0.2452 0.1961; 0.9862 0.1593 0.4332; 0.1552 0.4230 0.4329; 0.9974 0.0000 0.6876; 0.1553 0.2400 0.6990; 0.0007 0.1657 0.9428; 0.1682 0.4158 0.9600; 0.0065 0.4926 0.1878; 0.1707 0.7676 0.1820; 0.0093 0.6627 0.4486; 0.1487 0.9136 0.4405; 0.0011 0.5130 0.6848; 0.1548 0.7552 0.6981; 0.9861 0.6562 0.9407; 0.1576 0.9239 0.9326; 0.3328 0.0022 0.2127; 0.5023 0.2471 0.2005; 0.3467 0.1695 0.4424; 0.5113 0.4096 0.4468; 0.3325 0.9859 0.6863; 0.5114 0.2408 0.6885; 0.3255 0.1683 0.9456; 0.4855 0.4194 0.9379; 0.3356 0.4917 0.2032; 0.4996 0.7650 0.1825; 0.3320 0.6854 0.4471; 0.5176 0.9122 0.4391; 0.3357 0.5038 0.6784; 0.5129 0.7564 0.6877; 0.3394 0.6610 0.9481; 0.4960 0.9129 0.9329; 0.6656 0.0034 0.1931; 0.8320 0.2361 0.1891; 0.6689 0.1645 0.4417; 0.8336 0.4141 0.4532; 0.6700 0.9974 0.6919; 0.8355 0.2349 0.6856; 0.6762 0.1699 0.9339; 0.8452 0.4060 0.9520; 0.6585 0.4950 0.2012; 0.8310 0.7655 0.1835; 0.6545 0.6592 0.4405; 0.8315 0.9280 0.4346; 0.6666 0.5160 0.6896; 0.8339 0.7552 0.7039; 0.6667 0.6812 0.9402; 0.8462 0.9151 0.9372"}}, "run_times": ["one phase's search with PET-MAD, and its r²SCAN+rVV10 relaxations in our DFT code, 6 runs (96 atoms): 97 to 275 s each on 8 vCPUs (AMD EPYC, Intel Xeon).", "one route's r²SCAN+rVV10 relaxations and elastic bands in our DFT code, with starts and steps from PET-MAD (96 atoms): 1,164 s on 8 vCPUs (Intel Xeon).", "r²SCAN+rVV10 single points in our DFT code, with a search for lower electronic states and Bader charges (96 atoms): 2,892 s on 8 vCPUs (Intel Xeon).", "the phases, bands and saddle relaxed again in r²SCAN, in our DFT code, with steps from PET-MAD (96 atoms): 575 s on 8 vCPUs (AMD EPYC).", "r²SCAN single points in our DFT code, with a search for lower electronic states (96 atoms): 476 s on 8 vCPUs (Intel Xeon).", "the phases, bands and saddle relaxed again in PBEsol, in our DFT code, with steps from PET-MAD (96 atoms): 378 s on 8 vCPUs (Intel Xeon).", "PBEsol single points in our DFT code, with a search for lower electronic states (96 atoms): 98 s on 8 vCPUs (Intel Xeon).", "the phases, bands and saddle relaxed again in LDA, in our DFT code, with steps from PET-MAD (96 atoms): 387 s on 8 vCPUs (Intel Xeon).", "LDA single points in our DFT code, with a search for lower electronic states (96 atoms): 253 s on 8 vCPUs (Intel Xeon).", "HSE06 single points in our DFT code, with a search for lower electronic states (96 atoms): 1,958 s on 16 vCPUs (Intel Xeon)."]}